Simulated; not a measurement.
{"property": "how strain changes a hop's barrier", "host": "zinc-blende AlAs", "formula": "AlAs", "defect": "N on a site of As paired with a vacancy of As", "symbol": "N_As–v_As", "method": "Plane-wave PAW DFT, in a supercell of 256 sites with one k-point away from Γ, Gaussian smearing of 0.01 eV and no symmetry, at 0 K and without vibrations, dispersion or spin–orbit coupling. The starts are the lowest form and the highest saddle of the lowest path for long-range travel that a search with elastic bands had found in r²SCAN, without strain and with an older build. That path keeps the vacancy within 5.6 Å of the guest. r²SCAN relaxed the atoms to 0.005 eV/Å without strain, and to 0.01 at each strain of the series. The saddle, to twice those forces, came from a minimum-mode search that tested its curvature and order once but not its ends, and was mostly followed by relaxations across that mode and our own Newton steps along it. HSE06 and PBEsol each moved the atoms again, without strain. Each method has its own lattice and elastic constants, and its cutoff's middle is 570 eV in r²SCAN, 510 eV in HSE06 and 510 eV in PBEsol. Each relaxed cell was searched for lower electronic states. A strained one starts from the unstrained structure and magnetic order, so another form may come lower under strain. Dipoles come from the stress less the perfect supercell's, averaged over the defect's own symmetry. Charged formation energies have Kumagai and Oba's correction, with r²SCAN's static permittivity and its slope in the strain. Their dipoles take the band edge's own slope, in place of the program's estimated offset. A barrier is a plain difference of energies.", "known_error": "This kind missed its check against measurements. The main methods missed five measured migration volumes, all small, by 93% of their mean size on average. Only one was in a host with a gap, germanium, where r²SCAN has the right sign but over twice the size. No saddle's anisotropy was checked. A migration volume can depend on the supercell's size, mostly in oxides and Ge. In r²SCAN a larger supercell changed 13 of 77 migration volumes by over 10% and 0.5 Å³, with a median of 19% among those. Ten of them were among the 32 in oxides, and two among the five in Ge.", "definitions": "Strain and stress are positive in tension. The conventional cell's a lies along x and its b in the plane of x and y, and tensors are listed as xx, yy, zz, yz, xz and xy. The elastic dipole is minus the formation energy's slope in the strain, with the atoms' chemical potentials fixed. The relaxation volume is that energy's slope in the pressure, where 1 Å³ is 6.24 meV/GPa. It's the crystal's change of volume at a fixed number of sites. An atom's listed neighbours are only its nearest, and may leave out bonds that are over about a tenth longer. So these volumes and the series leave out the new site that a vacancy's atom may take elsewhere, which its formation volume and enthalpy would include. A charged defect's values depend on where its electrons go, and have the Fermi level tied to the valence band's top unless they name the conduction band. Where a strain splits either edge, dipoles and slopes take its mean. The barrier is the saddle's energy over the lowest form's, which needn't lie beside it, and leaves out the defect's formation. The migration dipole is the saddle's less the mean over the lowest form's orientations, and a positive migration volume means that pressure raises the barrier. Under biaxial strain the crystal is a film on the named plane with a free face, and under uniaxial stress a bar along the named direction with free sides, both by linear elasticity. Slopes are for the printed orientation under each equivalent plane or direction. The series takes at each sign the one that lowers the energy most, as if the defect could turn, and does so for the form and the saddle separately, so it gives the easiest copy of this hop, which needn't be enough for long-range travel. The barrier's slopes hold only while a strain splits the lowest form's orientations by less than kT.", "notes": ["This charge needn't be the stable one at a given Fermi level.", "The series changes the barrier by more than the margin at which the search met another saddle on this path. No such rival was strained, so at the larger strains this needn't be the barrier to travel."], "host_crystal": {"space_group": "F-43m", "a_b_c_Å": {"r²SCAN": [5.679, 5.679, 5.679], "HSE06": [5.682, 5.682, 5.682], "PBEsol": [5.674, 5.674, 5.674]}, "volume_per_atom_Å3": {"r²SCAN": 22.89, "HSE06": 22.94, "PBEsol": 22.83}, "bulk_modulus_GPa": {"r²SCAN": 76, "HSE06": 76, "PBEsol": 72}, "elastic_constants_in_r²SCAN_GPa": {"C11": 116, "C12": 55, "C44": 58}, "band_gap_eV": {"r²SCAN": 1.81, "HSE06": 2.09, "PBEsol": 1.34}, "gap_under_pressure_meV_per_GPa": {"r²SCAN": -19.6, "HSE06": -20.7, "PBEsol": -23.3}}, "lowest_form": {"charge": 1, "net_spin_μB": 0, "structure_in_r²SCAN": {"point_group_within_0.04_Å": "m", "in_words": "One N has 4 Al at 1.92 to 2.05 Å, and lies on a site of As, which in the perfect crystal has 4 neighbours at a mean 2.46 Å. A site of As, which in the perfect crystal has 4 neighbours at a mean 2.46 Å, is empty, with 3 Al at 2.22 to 2.24 Å and 1 Al at 3.06 Å from its middle. The host's other largest moves are Al by 0.73 Å, Al by 0.44 Å, Al by 0.44 Å and Al by 0.32 Å.", "nearest_atoms_Å": ["N 1.46 -1.46 -0.02", "Al 0.48 -0.48 -1.36", "Al 2.58 -0.23 1.17", "Al 0.23 -2.58 1.17", "Al 2.66 -2.66 -1.16", "Al -0.24 2.79 1.32", "Al -2.79 0.24 1.32", "Al -2.79 2.79 -1.17"]}, "Bader_charges_and_volumes_in_r²SCAN": "N -2.48 e and 23.5 Å³; the perfect host's Al +2.11 e and 7.2 Å³; the perfect host's As -2.11 e and 38.6 Å³", "elastic_dipole_eV": {"r²SCAN": [-19.6, -19.6, -24.1, 2.3, -2.3, -4.8], "HSE06": [-20.3, -20.3, -24.9, 2.4, -2.4, -4.9], "PBEsol": [-20.0, -20.0, -24.3, 2.1, -2.1, -4.5]}, "relaxation_volume_Å3": {"r²SCAN": -44.7, "HSE06": -46.4, "PBEsol": -47.6}, "relaxation_volume_with_the_Fermi_level_at_the_conduction_band_Å3": {"r²SCAN": -47.8, "HSE06": -49.7, "PBEsol": -51.4}}, "saddle": {"charge": 1, "net_spin_μB": 0, "structure_in_r²SCAN": {"point_group_within_0.04_Å": "1", "in_words": "One N lies between the sites, with 3 Al at 1.88 to 2.09 Å. A site of As, which in the perfect crystal has 4 neighbours at a mean 2.46 Å, is empty, with 1 Al at 1.61 Å, 1 Al at 1.94 Å and 2 Al at 2.28 to 2.34 Å from its middle. A site of As, which in the perfect crystal has 4 neighbours at a mean 2.46 Å, is empty, with 1 Al at 2.29 Å, 2 Al at 3.02 to 3.03 Å and 1 Al at 3.22 Å from its middle. The host's other largest moves are Al by 1.01 Å, Al by 1.01 Å, Al by 0.66 Å and Al by 0.57 Å.", "nearest_atoms_Å": ["N 0.01 0.39 -0.52", "Al 0.55 -1.41 -0.56", "Al 2.23 1.02 0.12", "Al -0.08 1.20 -2.31", "Al -1.95 1.04 -0.17", "Al 2.67 -1.65 -2.38", "Al 0.26 1.57 3.47", "Al -3.15 -1.95 3.45"]}, "Bader_charges_and_volumes_in_r²SCAN": "N -2.42 e and 24.2 Å³", "elastic_dipole_eV": {"r²SCAN": [-22.9, -5.4, -8.4, 3.1, -0.9, -3.5], "HSE06": [-23.4, -5.9, -8.7, 3.2, -1.0, -3.4], "PBEsol": [-21.8, -7.7, -10.0, 1.9, -0.5, -2.6]}, "relaxation_volume_Å3": {"r²SCAN": -25.9, "HSE06": -26.8, "PBEsol": -29.3}, "relaxation_volume_with_the_Fermi_level_at_the_conduction_band_Å3": {"r²SCAN": -29.0, "HSE06": -30.1, "PBEsol": -33.0}}, "hop": {"largest_moves_between_its_ends": "N by (-2.1, 0.5, 0.7) Å and Al by (0.5, -0.1, -0.7) Å", "barrier_eV": {"r²SCAN": 3.13, "HSE06": 3.06, "PBEsol": 2.81}, "migration_dipole_eV": {"r²SCAN": [-1.8, 15.7, 12.7, 3.1, -0.9, -3.5], "HSE06": [-1.5, 16.0, 13.2, 3.2, -1.0, -3.4], "PBEsol": [-0.4, 13.7, 11.4, 1.9, -0.5, -2.6]}, "migration_volume_Å3": {"r²SCAN": 18.8, "HSE06": 19.6, "PBEsol": 18.3}, "slopes_of_the_barrier": {"meV_per_%_of_biaxial_strain": {"(0 0 1)": {"r²SCAN": -18, "HSE06": -20, "PBEsol": -19}, "(0 1 0)": {"r²SCAN": 39, "HSE06": 35, "PBEsol": 28}, "(1 0 0)": {"r²SCAN": -301, "HSE06": -306, "PBEsol": -255}}, "meV_per_%_of_strain_under_uniaxial_stress": {"[1 1 0]": {"r²SCAN": 27, "HSE06": 25, "PBEsol": 18}, "[1 -1 0]": {"r²SCAN": -45, "HSE06": -44, "PBEsol": -36}, "[1 0 -1]": {"r²SCAN": 10, "HSE06": 7, "PBEsol": 9}, "[0 1 1]": {"r²SCAN": -180, "HSE06": -182, "PBEsol": -144}, "[0 1 -1]": {"r²SCAN": -117, "HSE06": -117, "PBEsol": -105}, "[1 0 1]": {"r²SCAN": 28, "HSE06": 28, "PBEsol": 18}}}, "classical_rates_with_an_assumed_prefactor_of_1e13_per_s": {"at_400_°C": {"log10_of_hops_per_s": {"r²SCAN": -10.4, "HSE06": -9.9, "PBEsol": -8.0}, "factor_at_1_GPa_of_pressure": {"r²SCAN": 0.13, "HSE06": 0.12, "PBEsol": 0.14}, "range_of_the_methods_in_decades": 2.4}}}, "agreement_of_the_methods": "Each of the defect's volumes and slopes has 3 methods. Of the 14 that aren't close to zero, they agree on every sign, and their range is a median 14% of the largest size.", "series_in_r²SCAN": {"hydrostatic_pressure": {"volume_change_%": [-1.5, 0.0, 1.5], "pressure_GPa": [1.17, 0.0, -1.1], "lowest_form": {"mean_distance_from_N_to_its_4_nearest_Al_Å": [2.003, 2.014, 2.025], "mean_distance_from_an_empty_site_of_As_to_its_neighbours_Å": [2.396, 2.435, 2.475]}, "saddle": {"mean_distance_from_N_to_its_3_nearest_Al_Å": [1.967, 1.978, 1.987], "mean_distance_from_an_empty_site_of_As_to_its_neighbours_Å": [2.441, 2.466, 2.494]}, "barrier_eV": [3.263, 3.13, 2.996]}, "biaxial_strain_on_(0 0 1)_unless_another_is_named": {"strain_%": [-2.0, -1.0, 0.0, 1.0, 2.0], "stress_GPa": [-2.55, -1.23, 0.0, 1.15, 2.24], "volume_change_per_unit_strain": 1.05, "lowest_form": {"plane": ["(0 1 0)", "(0 1 0)", null, "(0 0 1)", "(0 0 1)"], "mean_distance_from_N_to_its_4_nearest_Al_Å": [1.996, 2.005, 2.014, 2.019, 2.024], "mean_distance_from_an_empty_site_of_As_to_its_neighbours_Å": [2.398, 2.41, 2.435, 2.466, 2.491]}, "saddle": {"plane": ["(0 1 0)", "(0 1 0)", null, "(1 0 0)", "(1 0 0)"], "mean_distance_from_N_to_its_3_nearest_Al_Å": [1.946, 1.961, 1.978, 1.964, 1.954], "mean_distance_from_an_empty_site_of_As_to_its_neighbours_Å": [2.434, 2.45, 2.466, 2.495, 2.524]}, "barrier_eV": [3.132, 3.125, 3.13, 2.885, 2.634]}, "uniaxial_stress_along_[1 1 0]_unless_another_is_named": {"strain_%": [-1.0, 0.0, 1.0], "stress_GPa": [-1.2, 0.0, 1.15], "volume_change_per_unit_strain": 0.52, "lowest_form": {"direction": ["[0 1 -1]", null, "[1 -1 0]"], "mean_distance_from_N_to_its_4_nearest_Al_Å": [2.01, 2.014, 2.015], "mean_distance_from_an_empty_site_of_As_to_its_neighbours_Å": [2.425, 2.435, 2.451]}, "saddle": {"direction": ["[1 0 1]", null, "[0 1 1]"], "mean_distance_from_N_to_its_3_nearest_Al_Å": [1.958, 1.978, 1.963], "mean_distance_from_an_empty_site_of_As_to_its_neighbours_Å": [2.462, 2.466, 2.486]}, "barrier_eV": [3.145, 3.13, 3.021]}}, "run_times": ["r²SCAN relaxation and search for lower states of the perfect supercell, in the DFT code (256 atoms): 209 s on 32 vCPUs (AMD EPYC).", "r²SCAN relaxation and search for lower states, in the DFT code (255 atoms): 760 s on 32 vCPUs (AMD EPYC 9755).", "r²SCAN relaxations and searches for lower states under strain of the perfect supercell, in the DFT code, 8 runs (256 atoms): 354 to 927 s each on 32 vCPUs (AMD EPYC).", "r²SCAN relaxations and searches for lower states under strain, in the DFT code (255 atoms): 6,142 s on 32 vCPUs (AMD EPYC 9755).", "r²SCAN saddle search and search for lower states, in the DFT code (255 atoms): 2,662 s on 32 vCPUs (AMD EPYC 9755).", "r²SCAN saddle searches and searches for lower states under strain, in the DFT code (255 atoms): 7,469 s on 32 vCPUs (AMD EPYC 9755).", "HSE06 relaxation and search for lower states of the perfect supercell, in the DFT code (256 atoms): 82 s on one H200.", "HSE06 relaxation and search for lower states, in the DFT code (255 atoms): 112 s on one H100.", "HSE06 saddle search and search for lower states, in the DFT code (255 atoms): 119 s on one H100.", "PBEsol relaxation and search for lower states of the perfect supercell, in the DFT code (256 atoms): 132 s on 32 vCPUs (AMD EPYC).", "PBEsol relaxation and search for lower states, in the DFT code (255 atoms): 331 s on 32 vCPUs (AMD EPYC 9755).", "PBEsol saddle search and search for lower states, in the DFT code (255 atoms): 623 s on 32 vCPUs (Intel Xeon Platinum 8488C)."]}